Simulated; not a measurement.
{"formula": "SrZn2P2", "space_group": "I4/mmm", "property": "elastic stiffness", "method": {"name": "r²SCAN, from the stresses under strains of about 1% with the atoms relaxed, at 0 K", "program": "dft", "known_error": "In our tests of r²SCAN on semiconductors and insulators without moments, the bulk modulus was typically 6% from the measured one (167 crystals), and the shear modulus 4%, mostly too high (57)."}, "notes": ["The constants are the independent ones, in Voigt's notation, with x along a and y in the plane of a and b.", "The first three moduli are a polycrystal's, as Hill's means of Reuss's and Voigt's bounds, and they give the sound speeds and the Debye temperature. The hydrostatic bulk modulus is a single crystal's, in the limit of zero pressure. The minimum conductivity is Cahill's estimate of what vibrations alone would carry in the same solid fully disordered, at high temperature, and isn't the crystal's.", "An elastically stable crystal can still have unstable vibrations."], "caution": "Some of these results are doubtful; see the notes after them.", "values": {"bulk_modulus_GPa": 63.0, "shear_modulus_GPa": 22.4, "young_modulus_GPa": 60.0, "poisson_ratio": 0.34, "elastically_stable": true, "elastic_constants_GPa": {"C11": 157, "C12": 15.0, "C13": 26.9, "C33": 119, "C44": 7.1, "C66": 20.0}, "density_g_per_cm3": 4.65, "hydrostatic_bulk_modulus_GPa": 62.8, "bulk_modulus_bounds_GPa": [62.8, 63.3], "shear_modulus_bounds_GPa": [13.7, 31.0], "universal_anisotropy_index": 6.3, "bulk_over_shear_modulus": 2.82, "young_moduli_along_x_y_z_GPa": [150, 150, 110], "linear_compressibilities_along_x_y_z_per_TPa": [4.85, 4.85, 6.23], "longitudinal_sound_speed_km_per_s": 4.47, "transverse_sound_speed_km_per_s": 2.19, "mean_sound_speed_km_per_s": 2.46, "debye_temperature_K": 270, "minimum_lattice_thermal_conductivity_W_per_m_K": 0.67}, "structure": {"cell": {"a": 3.924, "c": 12.994}, "sites": [["Sr", "2a", 0, 0, 0], ["Zn", "4d", 0, 0.5, 0.25], ["P", "4e", 0, 0, 0.364]], "relaxed_in": "r²SCAN", "starting_structure": "a calculated one from the Alexandria database"}, "ground_state": {"method": "r²SCAN", "program": "dft", "energy_above_hull_meV_per_atom": 87, "magnetic_order": "none"}, "notes_on_the_results": {"notes": ["The crystal is so anisotropic that its polycrystal's shear modulus, and what follows from that, is only a rough guide.", "The remaining notes are on the crystal's structure and ground state.", "The crystal lies 87 meV per atom above another structure of this formula, one from the Materials Project in space group P-3m1.", "At its size, the gap in r²SCAN is typically 20 to 40% too narrow, by our tests, and can be under half the real one."]}, "run_times": {"this_property": ["r²SCAN relaxation in a fixed cell for the elastic constants, 2 runs (5 atoms, 512 k-points, 3 steps): 11 to 15 s each on 16 vCPUs (Intel Xeon).", "r²SCAN relaxation in a fixed cell for the elastic constants, 3 runs (5 atoms, 512 k-points): from 11 s (1 step) to 22 s (3 steps) on 4 vCPUs (Intel Xeon), summing to 55 s.", "Together these used 11 vCPU-minutes."]}}